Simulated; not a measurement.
{"formula": "Tl2Ca2USe6", "space_group": "C2/m", "property": "spin–orbit splittings at the band edges", "method": {"name": "r²SCAN with spin–orbit coupling", "program": "dft", "known_error": "In our tests on 11 semiconductors with no atom heavier than tellurium, r²SCAN's split-off energies were typically 5% under the measured ones (in Carrier and Wei, arXiv:cond-mat/0403409), while its gaps are usually too narrow, and its spin splittings have had only one test against measurement (Sakano et al., arXiv:1205.3005)."}, "notes": ["The bands, and so the gap, were made self-consistent with spin–orbit coupling, with no atom moved.", "The crystal has an inversion, which with time reversal keeps every level twofold, so no band's spins are split.", "Coordinates of k are in the reciprocal axes of the conventional cell.", "The remaining notes are on the crystal's structure and ground state.", "Without spin–orbit coupling, a narrow gap in r²SCAN+rVV10 of a compound of Sb, Te, Hg or Tl can be too wide as well as too narrow.", "With spin–orbit coupling a gap in r²SCAN+rVV10 is usually too narrow, so it needn't be nearer the real one than the gap without."], "structure": {"cell": {"a": 7.194, "b": 12.397, "c": 7.924, "beta": 108.33}, "sites": [["Tl", "4g", 0, 0.1719, 0], ["Ca", "4h", 0, 0.3329, 0.5], ["U", "2c", 0, 0, 0.5], ["Se", "4i", 0.2333, 0, 0.2902], ["Se", "8j", 0.2255, 0.1529, 0.7073]], "relaxed_in": "r²SCAN+rVV10", "starting_structure": "a calculated one from the Alexandria database"}, "values": {"r²SCAN_gap_without_the_coupling_eV": 0.91, "r²SCAN_gap_with_the_coupling_eV": 0.77, "valence_top_at": "near k = (0, 0.5, 0.5)", "conduction_bottom_at": "zone-boundary point k = (0, 0, 0.5)", "valence_spin_splitting_meV": 0, "valence_spin_splitting_coefficient_α_eV_Å": 0, "conduction_spin_splitting_meV": 0, "conduction_spin_splitting_coefficient_α_eV_Å": 0}, "ground_state": {"method": "r²SCAN+rVV10", "program": "dft", "energy_above_hull_meV_per_atom": 76, "magnetic_order": "none"}, "notes_on_the_results": {"notes": ["Without the coupling, neither edge is a threefold level that lies clear of the other bands, so no split-off energy is given."]}, "run_times": {"this_property": ["r²SCAN single point, 2 runs (11 atoms): 14 s (30 k-points) and 31 s (135 k-points) on 4 vCPUs (Intel Xeon).", "r²SCAN single point with band energies, 2 runs (11 atoms, 84 k-points): 14 s (bands at 52 k-points) and 25 s (bands at 137 k-points) on 16 vCPUs (Intel Xeon).", "r²SCAN single point with band energies (11 atoms, 84 k-points, bands at 30 k-points): 33 s on 4 vCPUs (Intel Xeon).", "r²SCAN+SOC single point with band energies (11 atoms, 48 k-points, with a search for the band edges over many further k-points): 22 s on 16 vCPUs (Intel Xeon).", "Together these used 21 vCPU-minutes."]}}